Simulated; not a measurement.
{"material": "SrSnO₃/LaScO₃ on Sr₀.₅Pb₀.₅ZrO₃(001)", "family": "junctions of perovskite oxides", "design": {"substrate": "Sr0.5Pb0.5ZrO3", "face": "001", "first": "SrSnO3", "second": "LaScO3"}, "junction": "SrSnO₃/LaScO₃ on Sr₀.₅Pb₀.₅ZrO₃(001)", "structure": "perovskite", "substrate": "Sr₀.₅Pb₀.₅ZrO₃", "face": "(001)", "method": {"program": "dft", "version": "0.2.0 for most permittivities and relaxations of superlattices", "settings": "PAW at 520 eV. Each layer is relaxed in r²SCAN as a strained bulk crystal. Its band edges are those of a dielectric-dependent hybrid, which is PBE0 with its share of exact exchange set once to the inverse of the layer's electronic permittivity in r²SCAN. r²SCAN adds the shifts from a finer k-mesh and from spin–orbit coupling. The potentials at the atoms of an r²SCAN superlattice line up the two layers, whose middles are held while the interfaces relax, and the barriers are the mean of its two interfaces'."}, "check_against_measurements": {"summary": "The barrier for holes was compared with five measured junctions (Schafranek et al., 2011; Treske et al., 2015; Baniecki et al., 2017; Kim et al., 2019; Hoffmann et al., 2026), which are too few for a verdict. Two of the five are photoemission values that their authors think 0.3 and 0.4 eV too small, and two more junctions were left out since laboratories disagree. Its mean error was 0.58 eV in a value, more than the measured values' mean size of 0.34 eV, and 0.43 eV in a change between two junctions, which beats predicting no change (0.73 eV) only through one of the five. Two barriers calculated as 1.1 eV were measured as 0.16 and 0.30 eV, and one calculated as −0.54 eV as 0.15 eV. HSE06, which hadn't been chosen beforehand, did better on the same five, with 0.37 eV in a value and 0.16 eV in a change. The barrier for electrons did worse than predicting no change, with a mean error of 1.2 eV on six junctions, whose values were derived from valence offsets and gaps, or from tunnelling fits that their authors call underestimates (Kim et al., 2017 and 2019; Cho et al., 2021). Alloys and the gaps are unchecked.", "properties": {"barrier for holes": {"bar": "missed, with too few cases, an error in a change of 0.43 eV, against a bar of 0.35 and 0.73 for predicting no change, and an error in a value of 0.58 eV, against a bar of 0.17", "least_change_taken_as_resolved": "0.75 eV"}}, "failed": {"barrier for electrons": "an error in a change of 0.83 eV, against a bar of 0.13 and 0.27 for predicting no change"}}, "warnings": "An alloy is one small ordered cell, the interfaces are undoped, and the atoms don't vibrate. Whether a layer could be grown, or would relax its strain, separate or take another structure, is untested. Each bulk layer keeps a centre of inversion, so a ferroelectric is calculated unpolarised. The superlattice's free planes can polarise. In five junctions with a titanate, barring their moves in the plane changed the r²SCAN line-up by up to 0.05 eV. Relaxed in the DFT code's r²SCAN, eleven alloys' lattice constants lay from 0.1% below to 0.8% above the interpolated ones, so an alloy's strains can be out by that much. Two B cations in equal amounts are in rock-salt order, whose gap may be far from a random alloy's. The layers share an AO plane at one interface and a BO₂ plane at the other, and the barriers are the mean of the two. Those planes leave no charge even where the cations' valences differ, so any electron gas is left out.", "definitions": "The barrier for electrons is the second layer's conduction edge less the first's, and that for holes is the first's valence edge less the second's. Of the four methods, the last is the result, and the only one that the check against measurements speaks of. The substrate only sets the lattice in the plane. Strain is positive under tension, against a lattice that in an alloy is interpolated linearly between calculated ones.", "barriers_from_the_first_layer_into_the_second_eV": {"r²SCAN": {"electrons": 2.197, "holes": -0.236}, "HSE06": {"electrons": 2.762, "holes": -0.359}, "dielectric-dependent hybrid": {"electrons": 2.658, "holes": -0.549}, "that hybrid with spin–orbit coupling": {"electrons": 2.661, "holes": -0.565}}, "calculated_alignment": "staggered (type II)", "layers": [{"material": "SrSnO₃", "is_an_ordered_model_of_an_alloy": false, "strains_along_the_cell_vectors_in_the_plane_percent": [1.85, 1.85], "principal_strains_in_the_plane_percent": [1.85, 1.85], "strain_along_the_growth_percent": -1.37, "mean_bonds_A": {"Sn–O": 2.076}, "mean_B_O_B_angles_degrees": {"in the plane": 159.8, "across the plane": 155.6}, "electronic_permittivity_r2scan": 4.05, "share_of_exact_exchange": 0.247, "orbitals_of_the_edges_r2scan": {"valence": {"O 2p": 0.992, "Sr 4p": 0.005}, "conduction": {"O 2s": 0.225, "O 2p": 0.229, "Sn 5s": 0.448, "Sr 4s": 0.007, "Sr 5s": 0.091}}, "gap_eV": {"r²SCAN": 2.384, "HSE06": 3.274, "dielectric-dependent hybrid": 3.965, "that hybrid with spin–orbit coupling": 3.97}, "structure_before_relaxing_A": {"symbols": ["O", "O", "O", "O", "O", "O", "O", "O", "O", "O", "O", "O", "Sn", "Sn", "Sn", "Sn", "Sr", "Sr", "Sr", "Sr"], "cell": [[5.829, 0.0, 0.0], [0.0, 5.829, 0.0], [0.0, 0.0, 8.005363]], "positions": [[1.311525, 1.602975, -0.200123], [4.226025, 1.311525, 0.200123], [1.602975, 4.517475, -0.200123], [4.517475, 4.226025, 0.200123], [0.291466, 0.0, 2.001341], [2.623034, 2.9145, 2.001341], [1.311525, 1.602975, 4.202804], [4.226025, 1.311525, 3.802559], [1.602975, 4.517475, 4.202804], [4.517475, 4.226025, 3.802559], [-0.291466, 0.0, 6.004022], [3.205966, 2.9145, 6.004022], [0.0, 0.0, 0.0], [2.9145, 2.9145, 0.0], [0.0, 0.0, 4.002681], [2.9145, 2.9145, 4.002681], [2.9145, 0.0, 2.001341], [0.0, 2.9145, 2.001341], [2.9145, 0.0, 6.004022], [0.0, 2.9145, 6.004022]]}, "structure_after_relaxing_A": {"symbols": ["O", "O", "O", "O", "O", "O", "O", "O", "O", "O", "O", "O", "Sn", "Sn", "Sn", "Sn", "Sr", "Sr", "Sr", "Sr"], "cell": [[5.829, 0.0, 0.0], [0.0, 5.829, 0.0], [0.0, 0.0, 7.982962]], "positions": [[1.302922, 1.60909, 7.686045], [4.217422, 1.30541, 0.296918], [1.611578, 4.52359, 7.686045], [4.526078, 4.21991, 0.296918], [0.422777, 0.090575, 1.995741], [2.491723, 3.005075, 1.995741], [1.302922, 1.60909, 4.288399], [4.217422, 1.30541, 3.694564], [1.611578, 4.52359, 4.288399], [4.526078, 4.21991, 3.694564], [5.406223, -0.090575, 5.987222], [3.337277, 2.823925, 5.987222], [0.0, 0.0, 0.0], [2.9145, 2.9145, 0.0], [0.0, 0.0, 3.991481], [2.9145, 2.9145, 3.991481], [2.946316, -0.149124, 1.995741], [-0.031816, 2.765376, 1.995741], [2.882684, 0.149124, 5.987222], [0.031816, 3.063624, 5.987222]]}}, {"material": "LaScO₃", "is_an_ordered_model_of_an_alloy": false, "strains_along_the_cell_vectors_in_the_plane_percent": [1.67, 1.67], "principal_strains_in_the_plane_percent": [1.67, 1.67], "strain_along_the_growth_percent": -1.4, "mean_bonds_A": {"Sc–O": 2.121}, "mean_B_O_B_angles_degrees": {"in the plane": 149.7, "across the plane": 145.5}, "electronic_permittivity_r2scan": 4.63, "share_of_exact_exchange": 0.216, "orbitals_of_the_edges_r2scan": {"valence": {"O 2p": 0.976, "La 5p": 0.006, "La 5d": 0.01}, "conduction": {"O 2p": 0.02, "Sc 3d": 0.629, "La 5d": 0.094, "La 4f": 0.256}}, "gap_eV": {"r²SCAN": 4.346, "HSE06": 5.677, "dielectric-dependent hybrid": 6.074, "that hybrid with spin–orbit coupling": 6.066}, "structure_before_relaxing_A": {"symbols": ["O", "O", "O", "O", "O", "O", "O", "O", "O", "O", "O", "O", "Sc", "Sc", "Sc", "Sc", "La", "La", "La", "La"], "cell": [[5.829, 0.0, 0.0], [0.0, 5.829, 0.0], [0.0, 0.0, 8.026624]], "positions": [[1.311525, 1.602975, -0.200683], [4.226025, 1.311525, 0.200683], [1.602975, 4.517475, -0.200683], [4.517475, 4.226025, 0.200683], [0.291425, 0.0, 2.006656], [2.623075, 2.9145, 2.006656], [1.311525, 1.602975, 4.213994], [4.226025, 1.311525, 3.812629], [1.602975, 4.517475, 4.213994], [4.517475, 4.226025, 3.812629], [-0.291425, 0.0, 6.019968], [3.205925, 2.9145, 6.019968], [0.0, 0.0, 0.0], [2.9145, 2.9145, 0.0], [0.0, 0.0, 4.013312], [2.9145, 2.9145, 4.013312], [2.9145, 0.0, 2.006656], [0.0, 2.9145, 2.006656], [2.9145, 0.0, 6.019968], [0.0, 2.9145, 6.019968]]}, "structure_after_relaxing_A": {"symbols": ["O", "O", "O", "O", "O", "O", "O", "O", "O", "O", "O", "O", "Sc", "Sc", "Sc", "Sc", "La", "La", "La", "La"], "cell": [[5.829, 0.0, 0.0], [0.0, 5.829, 0.0], [0.0, 0.0, 7.993302]], "positions": [[1.201143, 1.724147, 7.576118], [4.115643, 1.190353, 0.417184], [1.713357, 4.638647, 7.576118], [4.627857, 4.104853, 0.417184], [0.588472, 0.199642, 1.998326], [2.326028, 3.114142, 1.998326], [1.201143, 1.724147, 4.413835], [4.115643, 1.190353, 3.579467], [1.713357, 4.638647, 4.413835], [4.627857, 4.104853, 3.579467], [5.240528, -0.199642, 5.994977], [3.502972, 2.714858, 5.994977], [0.0, 0.0, 0.0], [2.9145, 2.9145, 0.0], [0.0, -0.0, 3.996651], [2.9145, 2.9145, 3.996651], [2.962412, -0.245001, 1.998326], [-0.047912, 2.669499, 1.998326], [2.866588, 0.245001, 5.994977], [0.047912, 3.159501, 5.994977]]}}], "superlattice": {"thicknesses_A": {"LaScO₃": 22.0, "SrSnO₃": 25.9}, "atoms_held": [1, 3, 6, 8, 11, 14, 17, 20, 23, 26, 29, 31, 34, 36, 39, 42, 45, 48, 51, 53, 56, 59, 63, 66, 70, 73, 76, 79, 82, 85, 89, 92, 95, 98, 102, 105, 108, 111, 115, 118], "structure_before_relaxing_A": {"symbols": ["O", "O", "O", "O", "O", "O", "O", "O", "O", "O", "O", "O", "O", "O", "O", "O", "O", "O", "O", "O", "O", "O", "O", "O", "O", "O", "O", "O", "O", "O", "O", "O", "O", "Sc", "Sc", "Sc", "Sc", "Sc", "Sc", "Sc", "Sc", "Sc", "Sc", "Sc", "La", "La", "La", "La", "La", "La", "La", "La", "La", "La", "La", "O", "O", "O", "O", "O", "O", "O", "O", "O", "O", "O", "O", "O", "O", "O", "O", "O", "O", "O", "O", "O", "O", "O", "O", "O", "O", "O", "O", "O", "O", "O", "O", "O", "O", "O", "O", "O", "O", "O", "Sn", "Sn", "Sn", "Sn", "Sn", "Sn", "Sn", "Sn", "Sn", "Sn", "Sn", "Sn", "Sn", "Sr", "Sr", "Sr", "Sr", "Sr", "Sr", "Sr", "Sr", "Sr", "Sr", "Sr", "Sr", "Sr"], "cell": [[5.829, 0.0, 0.0], [0.0, 5.829, 0.0], [0.0, 0.0, 47.926207]], "positions": [[1.201143, 1.724147, 47.509023], [1.201143, 1.724147, 7.576118], [1.201143, 1.724147, 15.56942], [4.115643, 1.190353, 8.410486], [4.115643, 1.190353, 16.403788], [1.713357, 4.638647, 47.509023], [1.713357, 4.638647, 7.576118], [1.713357, 4.638647, 15.56942], [4.627857, 4.104853, 8.410486], [4.627857, 4.104853, 16.403788], [0.588472, 0.199642, 1.998326], [0.588472, 0.199642, 9.991628], [0.588472, 0.199642, 17.98493], [2.326028, 3.114142, 1.998326], [2.326028, 3.114142, 9.991628], [2.326028, 3.114142, 17.98493], [1.201143, 1.724147, 4.413835], [1.201143, 1.724147, 12.407137], [1.201143, 1.724147, 20.400439], [4.115643, 1.190353, 3.579467], [4.115643, 1.190353, 11.572769], [4.115643, 1.190353, 19.566071], [1.713357, 4.638647, 4.413835], [1.713357, 4.638647, 12.407137], [1.713357, 4.638647, 20.400439], [4.627857, 4.104853, 3.579467], [4.627857, 4.104853, 11.572769], [4.627857, 4.104853, 19.566071], [5.240528, 5.629358, 5.994977], [5.240528, 5.629358, 13.988279], [3.502972, 2.714858, 5.994977], [3.502972, 2.714858, 13.988279], [3.502972, 2.714858, 21.981581], [-0.0, 0.0, -0.0], [-0.0, 0.0, 7.993302], [-0.0, 0.0, 15.986604], [2.9145, 2.9145, 7.993302], [2.9145, 2.9145, 15.986604], [-0.0, 0.0, 3.996651], [-0.0, 0.0, 11.989953], [-0.0, 0.0, 19.983255], [2.9145, 2.9145, 3.996651], [2.9145, 2.9145, 11.989953], [2.9145, 2.9145, 19.983255], [2.962412, 5.583999, 1.998326], [2.962412, 5.583999, 9.991628], [2.962412, 5.583999, 17.98493], [5.781088, 2.669499, 1.998326], [5.781088, 2.669499, 9.991628], [5.781088, 2.669499, 17.98493], [2.866588, 0.245001, 5.994977], [2.866588, 0.245001, 13.988279], [0.047912, 3.159501, 5.994977], [0.047912, 3.159501, 13.988279], [0.047912, 3.159501, 21.981581], [1.302922, 1.60909, 23.680404], [1.302922, 1.60909, 31.663366], [1.302922, 1.60909, 39.646328], [4.217422, 1.30541, 24.274239], [4.217422, 1.30541, 32.257201], [4.217422, 1.30541, 40.240163], [4.217422, 1.30541, 0.296918], [1.611578, 4.52359, 23.680404], [1.611578, 4.52359, 31.663366], [1.611578, 4.52359, 39.646328], [4.526078, 4.21991, 24.274239], [4.526078, 4.21991, 32.257201], [4.526078, 4.21991, 40.240163], [4.526078, 4.21991, 0.296918], [0.422777, 0.090575, 25.973062], [0.422777, 0.090575, 33.956024], [0.422777, 0.090575, 41.938986], [2.491723, 3.005075, 25.973062], [2.491723, 3.005075, 33.956024], [2.491723, 3.005075, 41.938986], [1.302922, 1.60909, 28.26572], [1.302922, 1.60909, 36.248682], [1.302922, 1.60909, 44.231644], [4.217422, 1.30541, 27.671885], [4.217422, 1.30541, 35.654847], [4.217422, 1.30541, 43.637809], [1.611578, 4.52359, 28.26572], [1.611578, 4.52359, 36.248682], [1.611578, 4.52359, 44.231644], [4.526078, 4.21991, 27.671885], [4.526078, 4.21991, 35.654847], [4.526078, 4.21991, 43.637809], [5.406223, 5.738425, 21.981581], [5.406223, 5.738425, 29.964543], [5.406223, 5.738425, 37.947505], [5.406223, 5.738425, 45.930467], [3.337277, 2.823925, 29.964543], [3.337277, 2.823925, 37.947505], [3.337277, 2.823925, 45.930467], [0.0, 0.0, 23.977321], [0.0, 0.0, 31.960283], [0.0, 0.0, 39.943245], [2.9145, 2.9145, 23.977321], [2.9145, 2.9145, 31.960283], [2.9145, 2.9145, 39.943245], [2.9145, 2.9145, -0.0], [0.0, 0.0, 27.968802], [0.0, 0.0, 35.951764], [0.0, 0.0, 43.934726], [2.9145, 2.9145, 27.968802], [2.9145, 2.9145, 35.951764], [2.9145, 2.9145, 43.934726], [2.946316, 5.679876, 25.973062], [2.946316, 5.679876, 33.956024], [2.946316, 5.679876, 41.938986], [5.797184, 2.765376, 25.973062], [5.797184, 2.765376, 33.956024], [5.797184, 2.765376, 41.938986], [2.882684, 0.149124, 21.981581], [2.882684, 0.149124, 29.964543], [2.882684, 0.149124, 37.947505], [2.882684, 0.149124, 45.930467], [0.031816, 3.063624, 29.964543], [0.031816, 3.063624, 37.947505], [0.031816, 3.063624, 45.930467]]}, "structure_after_relaxing_A": {"symbols": ["O", "O", "O", "O", "O", "O", "O", "O", "O", "O", "O", "O", "O", "O", "O", "O", "O", "O", "O", "O", "O", "O", "O", "O", "O", "O", "O", "O", "O", "O", "O", "O", "O", "Sc", "Sc", "Sc", "Sc", "Sc", "Sc", "Sc", "Sc", "Sc", "Sc", "Sc", "La", "La", "La", "La", "La", "La", "La", "La", "La", "La", "La", "O", "O", "O", "O", "O", "O", "O", "O", "O", "O", "O", "O", "O", "O", "O", "O", "O", "O", "O", "O", "O", "O", "O", "O", "O", "O", "O", "O", "O", "O", "O", "O", "O", "O", "O", "O", "O", "O", "O", "Sn", "Sn", "Sn", "Sn", "Sn", "Sn", "Sn", "Sn", "Sn", "Sn", "Sn", "Sn", "Sn", "Sr", "Sr", "Sr", "Sr", "Sr", "Sr", "Sr", "Sr", "Sr", "Sr", "Sr", "Sr", "Sr"], "cell": [[5.829, 0.0, 0.0], [0.0, 5.829, 0.0], [0.0, 0.0, 47.926207]], "positions": [[1.242321, 1.721735, 47.660875], [1.201143, 1.724147, 7.576118], [1.198042, 1.726276, 15.563386], [4.115643, 1.190353, 8.410486], [4.109053, 1.187464, 16.401779], [1.716273, 4.611083, 47.67173], [1.713357, 4.638647, 7.576118], [1.711396, 4.641051, 15.568494], [4.627857, 4.104853, 8.410486], [4.624925, 4.109676, 16.413834], [0.545695, 0.194104, 2.010512], [0.588472, 0.199642, 9.991628], [0.58072, 0.2062, 17.980567], [2.367422, 3.07895, 2.003889], [2.326028, 3.114142, 9.991628], [2.33616, 3.102695, 17.974903], [1.197958, 1.735185, 4.405208], [1.201143, 1.724147, 12.407137], [1.143808, 1.757868, 20.340326], [4.1091, 1.191744, 3.58792], [4.115643, 1.190353, 11.572769], [4.112438, 1.208037, 19.57178], [1.726259, 4.649125, 4.390807], [1.713357, 4.638647, 12.407137], [1.631707, 4.572865, 20.331251], [4.637458, 4.097812, 3.595091], [4.627857, 4.104853, 11.572769], [4.601891, 4.113647, 19.621453], [5.240752, 5.62949, 5.9974], [5.240528, 5.629358, 13.988279], [3.503486, 2.715554, 5.997253], [3.502972, 2.714858, 13.988279], [3.430382, 2.806295, 22.015625], [0.045951, 0.001284, -0.028032], [0.0, 0.0, 7.993302], [-0.004067, 0.005247, 15.986508], [2.9145, 2.9145, 7.993302], [2.913598, 2.915414, 15.986357], [-0.009676, 0.001602, 3.997151], [0.0, 0.0, 11.989953], [0.01116, 0.005528, 19.970954], [2.927383, 2.922568, 4.013339], [2.9145, 2.9145, 11.989953], [2.87711, 2.904831, 19.969334], [2.932877, 5.622056, 1.991135], [2.962412, 5.583999, 9.991628], [2.957958, 5.588737, 17.994703], [5.773589, 2.672157, 1.994304], [5.781088, 2.669499, 9.991628], [5.776422, 2.67989, 18.003315], [2.866719, 0.245598, 5.996425], [2.866588, 0.245001, 13.988279], [0.049165, 3.160131, 5.996197], [0.047912, 3.159501, 13.988279], [0.045271, 3.154833, 21.898428], [1.247227, 1.661089, 23.620648], [1.302922, 1.60909, 31.663366], [1.304002, 1.606716, 39.640727], [4.189948, 1.283649, 24.333317], [4.217422, 1.30541, 32.257201], [4.218319, 1.303592, 40.234994], [4.1511, 1.296781, 0.425457], [1.592129, 4.505839, 23.628407], [1.611578, 4.52359, 31.663366], [1.611029, 4.522654, 39.639285], [4.544055, 4.195263, 24.321594], [4.526078, 4.21991, 32.257201], [4.528172, 4.218272, 40.233891], [4.535817, 4.167076, 0.426361], [0.44824, 0.101544, 25.966389], [0.422777, 0.090575, 33.956024], [0.427232, 0.09001, 41.940515], [2.474462, 3.007131, 25.970135], [2.491723, 3.005075, 33.956024], [2.487329, 3.007934, 41.93218], [1.305616, 1.605321, 28.27107], [1.302922, 1.60909, 36.248682], [1.313616, 1.614707, 44.229665], [4.221148, 1.302591, 27.673931], [4.217422, 1.30541, 35.654847], [4.217419, 1.308889, 43.618116], [1.613646, 4.521197, 28.265364], [1.611578, 4.52359, 36.248682], [1.627768, 4.524309, 44.232632], [4.526345, 4.220027, 27.67068], [4.526078, 4.21991, 35.654847], [4.530213, 4.212659, 43.616076], [5.369893, 5.667031, 22.017801], [5.40814, 5.735742, 29.96276], [5.406223, 5.738425, 37.947505], [5.418197, 5.731086, 45.911932], [3.337961, 2.824005, 29.962709], [3.337277, 2.823925, 37.947505], [3.373899, 2.809548, 45.933983], [-0.026494, 0.009276, 23.981886], [0.0, 0.0, 31.960283], [0.00158, -0.001365, 39.944278], [2.932084, 2.910465, 23.978786], [2.9145, 2.9145, 31.960283], [2.914482, 2.913802, 39.942946], [2.889414, 2.923516, -0.005281], [0.005202, -0.002533, 27.967762], [0.0, 0.0, 35.951764], [-0.002366, 0.001613, 43.936903], [2.913915, 2.908735, 27.967861], [2.9145, 2.9145, 35.951764], [2.925618, 2.916254, 43.9279], [2.953766, 5.659722, 25.997962], [2.946316, 5.679876, 33.956024], [2.94795, 5.677485, 41.936168], [5.796741, 2.756205, 25.987765], [5.797184, 2.765376, 33.956024], [5.799539, 2.761842, 41.932824], [2.866951, 0.184205, 21.930057], [2.884833, 0.14679, 29.971741], [2.882684, 0.149124, 37.947505], [2.898573, 0.167672, 45.901453], [0.032115, 3.062827, 29.970613], [0.031816, 3.063624, 37.947505], [0.048457, 3.08814, 45.897784]]}}, "run_times": ["r²SCAN relaxation of a strained layer in the DFT code, 4 runs (20 atoms): 35 to 62 s each on 16 vCPUs (AMD EPYC).", "r²SCAN bands and permittivity of a strained layer in the DFT code, 2 runs (20 atoms): 54 to 107 s each on 16 vCPUs (AMD EPYC).", "r²SCAN, HSE06, dielectric-dependent hybrid and spin–orbit levels of a strained layer in the DFT code, 2 runs (20 atoms): 163 to 181 s each on 16 vCPUs (AMD EPYC, Intel Xeon).", "r²SCAN relaxation of the superlattice (120 atoms): 270 s on 16 vCPUs (Intel Xeon)."]}